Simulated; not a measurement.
{"series": "Knocking F, kicked with any ligands of its own, off bare Cu(111), along the normal, after a modification (added F)", "what_changes": "the coverage, and with it the site", "about": "These values are gathered from the members' own records, and the series may have further members that aren't given here. A pair of members is compared in the methods that have both. The methods disagree on it if two put it in opposite orders, each by more than any stated margin, and it's otherwise too close to tell if one is within that margin. Signs are counted likewise. A percentage is null where the mean size is within the margin. Agreement between methods doesn't show that they're right.", "quantities": [{"quantity": "the least kick that takes it off, in eV", "methods_and_checks": ["Molecular dynamics in r²SCAN in VASP, on few k-points, with each threshold found to within 3%. Where surfaces are compared, each has one site, chosen for its few bonds to the host, and beside a foreign atom if any is. It needn't be the easiest site. A group's atoms all get the same velocity, and the threshold for a recoil of just one of them could be quite different. A sample was searched again in other functionals. Three thresholds in r²SCAN were checked against electron-beam damage. A threshold's largest part is the energy to free an atom, which was checked by 24 elements' cohesive energies, without zero-point or spin–orbit terms. In r²SCAN those are a mean of 0.36 eV (6%) off, and the differences between elements 0.51 eV (25%), of which 94% have the right sign. The three thresholds meet the marks that were set beforehand, but those differences miss theirs, of 20%, so a comparison between elemental solids is rough."], "members": [{"member": "1 in the cell, or 1.5 per nm²: F from atom 60, with 3 bonds to Cu", "note": "Its own record lists doubts.", "r²SCAN": 4.25}, {"member": "3 in the cell, or 4.6 per nm²: F from atom 62, with 3 bonds to Cu", "note": "Its own record lists doubts.", "r²SCAN": 4.16}, {"member": "4 in the cell, or 6.1 per nm²: F from atom 60, with 3 bonds to Cu", "r²SCAN": 4.17}, {"member": "6 in the cell, or 9.1 per nm²: F from atom 44, with 3 bonds to Cu", "r²SCAN": 3.97}]}, {"quantity": "the frozen removal energy, in eV", "methods_and_checks": ["In VASP, on few k-points. The energy to take the kicked atoms far away with every atom frozen, theirs and the slab's, as single points on the r²SCAN structure. The slab and the free atoms are each neutral, and each the lowest that a few starting spins led to. The other methods start from r²SCAN's electronic states, and only rVV10 has long-range dispersion. Nothing relaxes, so it's more than a desorption energy. It can't be measured."], "members": [{"member": "1 in the cell, or 1.5 per nm²: F from atom 60, with 3 bonds to Cu", "note": "Its own record lists doubts.", "r²SCAN": 4.15, "r²SCAN+rVV10": 4.24, "PBEsol": 4.41, "RPBE": 3.68}, {"member": "3 in the cell, or 4.6 per nm²: F from atom 62, with 3 bonds to Cu", "note": "Its own record lists doubts.", "r²SCAN": 4.02, "r²SCAN+rVV10": 4.12, "PBEsol": 4.3, "RPBE": 3.59}, {"member": "4 in the cell, or 6.1 per nm²: F from atom 60, with 3 bonds to Cu", "r²SCAN": 4.02, "r²SCAN+rVV10": 4.11, "PBEsol": 4.28, "RPBE": 3.57}, {"member": "6 in the cell, or 9.1 per nm²: F from atom 44, with 3 bonds to Cu", "r²SCAN": 3.77, "r²SCAN+rVV10": 3.86, "PBEsol": 4.03, "RPBE": 3.3}], "agreement": {"margin": 0.1, "all methods": {"on_each_member's_sign": {"agree": 4, "disagree": 0}, "on_each_pair's_order": {"agree": 4, "disagree": 0, "too_close_to_tell": 2}}, "r²SCAN+rVV10 against r²SCAN": {"on_each_member's_sign": {"agree": 4, "disagree": 0}, "on_each_pair's_order": {"agree": 5, "disagree": 0, "too_close_to_tell": 1}, "mean_difference": 0.0925, "mean_absolute_difference_as_percent_of_the_mean_size": 2.3, "mean_absolute_difference_in_changes_between_members_as_percent_of_their_mean_size": 2.6}, "PBEsol against r²SCAN": {"on_each_member's_sign": {"agree": 4, "disagree": 0}, "on_each_pair's_order": {"agree": 5, "disagree": 0, "too_close_to_tell": 1}, "mean_difference": 0.265, "mean_absolute_difference_as_percent_of_the_mean_size": 6.6, "mean_absolute_difference_in_changes_between_members_as_percent_of_their_mean_size": 5.3}, "RPBE against r²SCAN": {"on_each_member's_sign": {"agree": 4, "disagree": 0}, "on_each_pair's_order": {"agree": 4, "disagree": 0, "too_close_to_tell": 2}, "mean_difference": -0.455, "mean_absolute_difference_as_percent_of_the_mean_size": 11.4, "mean_absolute_difference_in_changes_between_members_as_percent_of_their_mean_size": 12.3}}}]}